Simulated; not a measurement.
{"series": "A molecule parts over two of the surface's atoms (the proton's relay: none; the surface: hydroxylated rutile SnO₂(110), with 4.7 terminal OH and 4.7 bridging OH per nm²; the atoms to which its halves are drawn: Sn and OH)", "what_changes": "the etchant", "about": "These values are gathered from the members' own records, and the series may have further members that aren't given here. A pair of members is compared in the methods that have both. The methods disagree on it if two put it in opposite orders, each by more than any stated margin, and it's otherwise too close to tell if one is within that margin. Signs are counted likewise. A percentage is null where the mean size is within the margin. Agreement between methods doesn't show that they're right.", "quantities": [{"quantity": "the adsorption energy, in eV", "methods_and_checks": ["Plane-wave PAW DFT on slabs in VASP 6.6.1, with no zero-point terms. A learned potential proposed the structures, r²SCAN+rVV10 converged them, and any other method is a single point on those. This sort of step hasn't been checked against measurements. Where 17 saddles from the same search were set against experiments, mostly for small molecules on silicon and metals, r²SCAN+rVV10's energy from the gas was off by 0.38 eV on average (70% of their mean size), and too low in 16. These checks, and any counts of repeated searches, are from calculations in our DFT code, another code. The quickest 26 of 28 steps that were searched afresh in both codes had the same sort of outcome, though in one a search found only a part of the path. Their r²SCAN+rVV10 barriers and other energies differed by a mean 0.018 eV (under 2%), and by at most 0.05 eV but for two reaction energies (0.13 and 0.28 eV), whose searches probably found different products. The other 2 weren't compared. RPBE has no dispersion term, so can put a state that dispersion binds, as it does a large adsorbed molecule, far too high. The methods' agreement is therefore also counted without it."], "members": [{"member": "HBr", "note": "Its own record lists a doubt. Its path starts with one bond already parted, for which no saddle was located. ", "r²SCAN+rVV10": -0.32, "HSE06-D3(BJ)": -0.35, "rev-vdW-DF2": -0.32, "RPBE": 0.05}, {"member": "HF", "note": "Its own record lists a doubt.", "r²SCAN+rVV10": -0.76, "HSE06-D3(BJ)": -0.7, "rev-vdW-DF2": -0.64, "RPBE": -0.33}], "agreement": {"margin": 0.03, "all methods but RPBE": {"on_each_member's_sign": {"agree": 2, "disagree": 0}, "on_each_pair's_order": {"agree": 1, "disagree": 0}}, "all methods": {"on_each_member's_sign": {"agree": 1, "disagree": 1}, "on_each_pair's_order": {"agree": 1, "disagree": 0}}, "HSE06-D3(BJ) against r²SCAN+rVV10": {"on_each_member's_sign": {"agree": 2, "disagree": 0}, "on_each_pair's_order": {"agree": 1, "disagree": 0}, "mean_difference": 0.015, "mean_absolute_difference_as_percent_of_the_mean_size": 8.3, "mean_absolute_difference_in_changes_between_members_as_percent_of_their_mean_size": 20.5}, "rev-vdW-DF2 against r²SCAN+rVV10": {"on_each_member's_sign": {"agree": 2, "disagree": 0}, "on_each_pair's_order": {"agree": 1, "disagree": 0}, "mean_difference": 0.06, "mean_absolute_difference_as_percent_of_the_mean_size": 11.1, "mean_absolute_difference_in_changes_between_members_as_percent_of_their_mean_size": 27.3}, "RPBE against r²SCAN+rVV10": {"on_each_member's_sign": {"agree": 1, "disagree": 1}, "on_each_pair's_order": {"agree": 1, "disagree": 0}, "mean_difference": 0.4, "mean_absolute_difference_as_percent_of_the_mean_size": 74.1, "mean_absolute_difference_in_changes_between_members_as_percent_of_their_mean_size": 13.6}}}, {"quantity": "the reaction energy, in eV", "methods_and_checks": ["Plane-wave PAW DFT on slabs in VASP 6.6.1, with no zero-point terms. A learned potential proposed the structures, r²SCAN+rVV10 converged them, and any other method is a single point on those. This sort of step hasn't been checked against measurements. Where 17 saddles from the same search were set against experiments, mostly for small molecules on silicon and metals, r²SCAN+rVV10's energy from the gas was off by 0.38 eV on average (70% of their mean size), and too low in 16. These checks, and any counts of repeated searches, are from calculations in our DFT code, another code. The quickest 26 of 28 steps that were searched afresh in both codes had the same sort of outcome, though in one a search found only a part of the path. Their r²SCAN+rVV10 barriers and other energies differed by a mean 0.018 eV (under 2%), and by at most 0.05 eV but for two reaction energies (0.13 and 0.28 eV), whose searches probably found different products. The other 2 weren't compared. RPBE has no dispersion term, so can put a state that dispersion binds, as it does a large adsorbed molecule, far too high. The methods' agreement is therefore also counted without it."], "members": [{"member": "HBr", "note": "Its own record lists a doubt. ", "r²SCAN+rVV10": -0.49, "HSE06-D3(BJ)": -0.68, "rev-vdW-DF2": -0.48, "RPBE": -0.37}, {"member": "HF", "note": "Its own record lists a doubt.", "r²SCAN+rVV10": -0.22, "HSE06-D3(BJ)": -0.17, "rev-vdW-DF2": -0.18, "RPBE": -0.31}, {"member": "HI", "note": "Its own record lists a doubt. ", "r²SCAN+rVV10": -0.48, "HSE06-D3(BJ)": -0.76, "rev-vdW-DF2": -0.49, "RPBE": -0.31}], "agreement": {"margin": 0.03, "all methods but RPBE": {"on_each_member's_sign": {"agree": 3, "disagree": 0}, "on_each_pair's_order": {"agree": 2, "disagree": 0, "too_close_to_tell": 1}}, "all methods": {"on_each_member's_sign": {"agree": 3, "disagree": 0}, "on_each_pair's_order": {"agree": 1, "disagree": 1, "too_close_to_tell": 1}}, "HSE06-D3(BJ) against r²SCAN+rVV10": {"on_each_member's_sign": {"agree": 3, "disagree": 0}, "on_each_pair's_order": {"agree": 2, "disagree": 0, "too_close_to_tell": 1}, "mean_difference": -0.14, "mean_absolute_difference_as_percent_of_the_mean_size": 43.7, "mean_absolute_difference_in_changes_between_members_as_percent_of_their_mean_size": 122.2}, "rev-vdW-DF2 against r²SCAN+rVV10": {"on_each_member's_sign": {"agree": 3, "disagree": 0}, "on_each_pair's_order": {"agree": 2, "disagree": 0, "too_close_to_tell": 1}, "mean_difference": 0.0133, "mean_absolute_difference_as_percent_of_the_mean_size": 5.0, "mean_absolute_difference_in_changes_between_members_as_percent_of_their_mean_size": 18.5}, "RPBE against r²SCAN+rVV10": {"on_each_member's_sign": {"agree": 3, "disagree": 0}, "on_each_pair's_order": {"agree": 1, "disagree": 0, "too_close_to_tell": 2}, "mean_difference": 0.0667, "mean_absolute_difference_as_percent_of_the_mean_size": 31.9, "mean_absolute_difference_in_changes_between_members_as_percent_of_their_mean_size": 96.3}}}]}